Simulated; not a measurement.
{"formula": "Ag2PdCr2S6", "space_group": "C2/m", "property": "vacancy", "of": {"defect": "Pd vacancy", "charge": 0}, "method": {"name": "r²SCAN supercell, relaxed in a fixed cell", "program": "dft", "known_error": "In 25 pure metals the vacancy's energy was 0.3 eV from the measured one on average and up to 1.1 eV off, and five vacancies other than O's in compounds with a gap were 0.2 to 1.1 eV too low; no alloy or metallic compound was checked, and of magnetic compounds only two oxides, whose O vacancies were 0.3 and 0.9 eV too high."}, "notes": ["Only the neutral defect was calculated, though in a crystal with a gap a charged one may cost less.", "The remaining notes are on the crystal's structure and ground state.", "r²SCAN can choose the wrong magnetic order, or give one to a crystal that really has none."], "caution": "The crystal's structure or ground state is in some doubt; see the notes after the results.", "values": {"formation_energy_with_its_atom_put_in_its_element_eV": null, "element_as": null, "change_of_net_moment_muB": null}, "structure": {"cell": {"a": 6.089, "b": 10.389, "c": 7.16, "beta": 96.99}, "sites": [["Ag", "4g", 0, 0.1507, 0], ["Pd", "2c", 0, 0, 0.5], ["Cr", "4h", 0, 0.3426, 0.5], ["S", "4i", 0.3542, 0, 0.6917], ["S", "8j", 0.1403, 0.1678, 0.3223]], "relaxed_in": "r²SCAN", "starting_structure": "a calculated one from the Alexandria database"}, "ground_state": {"method": "r²SCAN", "program": "dft", "energy_above_hull_meV_per_atom": 52, "magnetic_order": "antiferromagnetic"}, "notes_on_the_results": {"notes": ["Its energy isn't settled. Of the 43 atoms over 5.5 Å away, it moves 1 by more than the 0.5 Å that is allowed. The largest such move is Ag's 0.98 Å, so the supercell may be too small for it, or the crystal unstable. In a supercell of 66 atoms that repeats every 10.4 Å, the calculation gave 3.52 eV for the vacancy, against fcc Pd (space group Fm-3m, ferromagnetic in r²SCAN, unlike the real metal; the moments lower that metal by about 10 meV per Pd atom). Relaxed again without the vacancy, the supercell stays 0.06 eV above the undistorted crystal, so the vacancy is set against the undistorted one, with only 0.05 eV taken off for that. A lone vacancy's energy in this crystal may be very different, so nothing here counts as a value. A learned potential (PET-OMat) gave DFT its first guess. Four further starting structures for DFT had a new bond between two of the vacancy's anions. One of those gave the lowest form.", "The remaining notes are on the crystal's structure and ground state.", "Without a U, the gap in r²SCAN of a compound with moments on an open d shell can be several times too narrow."]}, "run_times": {"this_property": ["The learned potential PET-OMat, relaxations of a supercell with a vacancy (65 atoms, 1 defect position): 32 s on 16 vCPUs (Intel Xeon).", "r²SCAN relaxation in a fixed cell, 8 runs (9 k-points, spin-polarised): from 76 s (65 atoms, 5 steps) to 5.3 min (65 atoms, 12 steps) on 16 vCPUs, summing to 25 min.", "r²SCAN single point, 6 runs (spin-polarised): from 10 s (22 atoms, 48 k-points) to 90 s (65 atoms, 16 k-points) on 16 vCPUs (AMD EPYC), summing to 4.8 min.", "Together these used 8.2 vCPU-hours.", "Its runs, timed or not, include those on the perfect crystal, but not any shared ones behind its element's energy."]}}